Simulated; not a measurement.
{"formula": "PbEu2SnTe4", "space_group": "P4/mmm", "property": "magnetic ground state among collinear orders", "method": {"name": "r²SCAN+rVV10", "program": "dft", "known_error": "On compounds whose moments are Eu's in our tests, it told rightly whether a magnet has a net moment or is an antiferromagnet in 40 of 65, gave a net moment to 25 of the 51 antiferromagnets, and gave moments to all 6 that have no magnetic order. Its competing phases and elements may have used any of our builds. Put on one zero, their energies agreed within 0.13 meV per atom in nine of ten, but about one magnetic run in fifty ended in another state."}, "notes": ["The moments are spins alone, and a site's is that within a sphere whose radius is about 0.4 of its atom's shortest bond.", "The values with spin–orbit coupling rest on a further run, with no atom moved and the spins started along c. All the others leave it out.", "r²SCAN can make the volume of a compound of divalent Eu 5% too small.", "r²SCAN puts europium's filled 4f states too high, so the real gap may be much wider than r²SCAN's.", "With spin–orbit coupling a gap in r²SCAN+rVV10 is usually too narrow, so it needn't be nearer the real one than the gap without."], "caution": "Some of these results are doubtful; see the notes after them.", "structure": {"cell": {"a": 4.58, "c": 12.985}, "sites": [["Pb", "1a", 0, 0, 0], ["Eu", "2h", 0.5, 0.5, 0.2504], ["Sn", "1b", 0, 0, 0.5], ["Te", "1c", 0.5, 0.5, 0], ["Te", "1d", 0.5, 0.5, 0.5], ["Te", "2g", 0, 0, 0.253]], "relaxed_in": "r²SCAN+rVV10", "starting_structure": "a calculated one, made by putting other elements into a structure from the Materials Project or the Crystallography Open Database and relaxing it with the learned potential PET-OMat"}, "values": {"magnetic_order": "antiferromagnetic", "kind_of_order_is_decided_in_this_method": true, "net_moment_μB_per_formula_unit": 0.0, "site_moments_μB": {"Eu": [6.88, -6.88]}, "with_spin_orbit": {"sizes_of_spin_moments_μB": {"Eu": 6.83}}, "without_it_on_the_same_k_points": {"sizes_of_spin_moments_μB": {"Eu": 6.88}}, "list_of_orders": [{"order": "the ground state's order (spins opposed in half of the Eu–Eu pairs at 4.58 Å, all at 6.48 Å and all at 6.50 Å)", "energy_meV_per_magnetic_atom": -5.2}, {"order": "spins opposed in none of the Eu–Eu pairs at 4.58 Å, 1/5 at 6.48 Å and all at 6.50 Å", "energy_meV_per_magnetic_atom": -3.6}, {"order": "spins opposed in half of the Eu–Eu pairs at 4.58 Å, 4/5 at 6.48 Å and all at 6.50 Å", "energy_meV_per_magnetic_atom": -3.4}, {"order": "spins opposed in half of the Eu–Eu pairs at 4.58 Å, all at 6.48 Å and none at 6.50 Å", "energy_meV_per_magnetic_atom": -3.4}, {"order": "parallel spins", "energy_meV_per_magnetic_atom": 0}]}, "ground_state": {"method": "r²SCAN+rVV10", "program": "dft", "energy_above_hull_meV_per_atom": 12}, "notes_on_the_results": {"notes": ["By their coarse meshes of k-points, the list's energies can be several meV off.", "Spins are opposed in half of the Eu–Eu pairs at 4.58 Å and in all at 6.48 Å. The spins form alternating (102) layers, 3.7 Å apart. The pairs that Te bridges at over 140° are Eu–Te–Eu at 6.48 Å (179 to 180°) and 6.50 Å (180°), all opposed.", "This is the lowest state found from 12 collinear starts. The list's distances and energies, per Eu, are from rougher runs with fewer k-points, on the structure relaxed from parallel spins. With the full k-points, and relaxed only where that promised a gain, this state lies 5.2 meV per Eu below parallel spins. Relaxing this order promised next to no gain, so its structure is the one to which the parallel start relaxed. The list leaves out further states, from −2.0 up."]}}